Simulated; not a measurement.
{"film": "amorphous In–Ga–Sn oxide (In:Ga:Sn = 4:1:1)", "defect": "a proton", "series": "Protons in whole cells of amorphous oxides, from film to film", "method": "Plane-wave PAW DFT in our DFT code, at the one k-point (¼, ¼, ¼) and at the film's own fixed lattice. r²SCAN found the structures, with the middle of a smooth cutoff at 330 eV in the searches and then at 540 eV. HSE06, DD-PBE0 and HISS are single points at those structures, at 510 eV. DD-PBE0 has 1/ε∞ = 0.254 of exact exchange, by the film's calculated ε∞, and HISS is a double range-separated hybrid. An even number of electrons was relaxed without spin, and then tested for a lower magnetic state in r²SCAN, but not in the hybrids. \"HSE06, relaxed\" has each structure converged again in HSE06. The search alone was at the k-point (½, ½, ½). A site is named by the metals about its O in the perfect film. The proton was relaxed from three starts on every O, and from more on the lower ones, with no anneal of the film. The hydride was relaxed in holes throughout the cell, and again about the lowest. A minimum or a hop wasn't kept if its atoms that move over 0.5 Å are 20 or more, and form a chain across the cell, and so join their own images. A glass can relax for good when it's disturbed. So at low or limiting minima the defect was undone and the film relaxed, and any gain of over 0.05 eV was added back there, and at each minimum that is nearer to that film than to the first. That test can miss a gain, so a low site may still owe some of its depth to one. It can also find a gain that a form hadn't taken, which puts that form too high. At −1, H was also searched throughout the cell as a hydroxyl beside two electrons that metals trap, mostly by drawing two metals together as the O between them made way, or by making room for a lone pair on any Sn, Sb or Ge. That search was at (¼, ¼, ¼), and passed over any form whose undoing left the glass itself lower. Each such form has its own correction for images. It had no hops, so how fast it arises is unknown. Hops between those minima were then tried in rounds, the likeliest to carry the flow first, by nudged elastic bands or from guessed saddles, and each saddle was converged and relaxed down both sides. It gets the lesser of their gains, and lies no lower than either. A converged elastic band also joins its own ends, at its top, and a low one that failed to was run longer, with twice the images. A band can step over a narrow saddle or a gain, or pass through a minimum or a hop that spans the cell, and so may join its ends too low. The search paired only minima whose O lie within 3.5 Å in the perfect film, and tried at most two hops between two O. But the film can shift two O together, so a last stage also allowed pairs whose O lie further apart, and any hop that was guessed to be low. It tried those that were likely to lower the way across, in up to six rounds. The long-range barrier is the top of the lowest way that was found from a site to its own periodic image, over the cell's lowest site, without the zero-point energy. The diffusivity D is that of one defect in equilibrium on the whole periodic network, as the mean of three axes. The search aims at the lowest way in any direction, so D is often that of one channel, which repeats from cell to cell. Rates are from harmonic transition-state theory with quantum modes and no thermal expansion, times Skodje and Truhlar's tunnelling factor for a parabolic barrier. A prefactor is one saddle's rate divided by exp(−barrier/kT), so it includes the zero-point energy, which the barrier leaves out. Every method's rate has r²SCAN's prefactor, in which any other mode within 15 cm⁻¹ of zero counts as 15. The modes are the whole cell's, at the search's settings. A site's share of the time includes its vibrations' free energy, and a rate from the lowest site counts only for that site's share. Only the sites and saddles that matter most were converged at 540 eV, and have their own hybrids and modes. The rest keep the search's energies, moved as those moved on average, though a hybrid can reorder them by a few tenths of an eV. A step's free energy is never taken as lower than that of either end. Where unconverged minima more than halved D in that way, the weightiest were converged too. A missed hop would make D too low, and a missed deeper site too high. A real film also has rarer and deeper sites than one cell, and other defects that trap, so fewer defects should move more slowly there. A formation energy has the Fermi level at the same method's conduction edge, with the atoms at rest, counts O from ½O₂ and H from ½H₂, and has Kumagai and Oba's correction for a charge's images, as the mean over the cell's converged structures at that charge. The level is the Fermi level at which the lowest forms that were found at the two charges tie, wherever they lie in the cell. It's counted from that edge, so one in the gap is negative. D at the edge is for the Fermi level at the conduction edge, if the proton freely becomes the cell's lowest hydride or, where that was searched, its lowest hydroxyl beside two trapped electrons, which are assumed not to move. It counts H's own three modes in each. A hydride can in fact hop, which may raise it by several decades where the (+1/−1) level is in the gap, while a lower form at −1 would lower it. A metal counts as bonded to O and to H within 2.65 and 2.45 Å for In, 2.35 and 2.2 Å for Ga and 2.6 and 2.35 Å for Sn. A bond to O is broken or made if it passes that by 0.15 Å on both sides. Each quantity is over those cells that have it.", "film's_making": "The film is modelled by 6 cubic and periodic cells of 155 atoms, with no surface and no hydrogen of their own. They're fully oxidised (In at +3, Ga at +3, Sn at +4), so no cation dopes them, and they have no carriers. A learned potential cooled each from a melt, at 30 K/ps from 1,900 to 700 K, at no pressure. Its cations began mixed at random, and cells so small can't show whether they would separate. r²SCAN relaxed the cells to zero pressure, though a cube keeps a shear stress, mostly of 1 to 2 GPa, and aged them: it put a vacancy (neutral, and +2) or a proton at each O, or a hydride beside each metal atom, relaxed, undid that and relaxed again, and kept forms that were over 0.04 eV lower with no O–O or metal–metal bond. A wider search can still find lower ones. A sputtered or ALD film isn't made so, and its structure may differ.", "known_errors": {"sites": "The following tests are of the same methods in amorphous In–Ga–Zn oxides, and not in this film. In six cells of different compositions, r²SCAN's search for the proton went on with more starts at every O and about 70% more hops, which lowered the lowest site in one, by 0.06 eV. An anneal by a learned potential, of 32 ps at up to 900 K, then led to a deeper site in two, by 0.12 and 0.18 eV (9 and 15% of the long-range barrier), or in all six, by up to 0.5, if changes that span the cell count. None of those cells was of lowered density. Some of a site's depth in a hybrid may be a gain of the film's that r²SCAN lacks. The remaining tests were of defects at single sites in such films. Forms in five compositions were relaxed again in cells eight times as large, in r²SCAN at the lower cutoff and with no new search. Some bare vacancies then gave their electrons to the band, and fell by 0.4 to 1.5 eV (30% of r²SCAN's gap or more), so the small cell can hold forms that a film wouldn't. They were all three neutral ones whose filled level lay within 0.3 eV of the conduction edge, three of 13 from there to 0.7, and seven of nine at +1 within 0.6, but none of 13 deeper forms. With electrons kept at the defect, 39 levels moved by 0.05 eV (root mean square; 4% of that gap), and 81 formation energies by 0.06, but 20 others, in which more than five atoms move over 0.5 Å, by 0.18 (15%). At the same structures, 16 r²SCAN levels differed in VASP by 0.04 eV, and 40 formation energies by 0.07 (root mean squares; 3 and 5% of the gap). From each method's conduction edge, 29 levels lay on average 0.57 eV higher in r²SCAN than in the RPA with G₀W₀'s edge, and 0.40 higher in HSE06 (19 and 14% of G₀W₀'s gap). DD-PBE0's and HISS's differed from the RPA's by 2 and 5% of it (root mean squares), though their gaps are 17% wider. Those tests were made before the hydroxyl was searched at −1. With about twice the starts its energy stayed within 0.05 eV at 17 of 24 sites, fell at six, by up to 0.3 eV (about 25% of r²SCAN's gap), and rose at one, by 0.4. A site then also starts from the whole cell's other minima, which lowered about one in eight, by a median of 0.3 eV and up to 1.2. Others may be missed by as much. In cells eight times as large, 20 forms with two electrons trapped beside one H were relaxed again too. Five of the nine whose filled level lay over r²SCAN's conduction edge or within 0.3 eV of it gave them to the band, but none of 11 deeper ones. With their electrons kept, their levels moved by 0.05 eV (root mean square; 3% of r²SCAN's gap). With the hydroxyl, 13 r²SCAN levels differed in VASP by 0.02 eV (2% of the gap), and 11 lay on average 0.57 eV over the RPA's, HSE06's 0.36 over, DD-PBE0's 0.04 under and HISS's 0.06 over (19, 12, 1 and 2% of G₀W₀'s gap). The correction for images puts its whole charge at the H, which by a model of two point charges lowers its level by about 0.02 eV.", "diffusion": "The following tests are of the same methods in amorphous In–Ga–Zn oxides, and not in this film. In six cells of different compositions, r²SCAN's search went on with more starts at every O and about 70% more hops, but within its limits on which minima it pairs. That moved the barrier by at most 0.04 eV (3%), and D at 300 °C by at most 0.4 of a decade. An anneal by a learned potential, of 32 ps at up to 900 K, then led to a deeper site in two, by 0.12 and 0.18 eV (9 and 15% of the barrier, and about a decade in D), or in all six, by up to 0.5, if changes that span the cell count. In 14 cells the lowest site and the two weightiest saddles were converged again in a cell eight times as large, in r²SCAN at the lower cutoff and with no new search. The heights of 27 saddles moved by 0.12 eV (root mean square; 9% of the mean barrier), and by up to 0.3, while 1 didn't converge. None of those cells was of lowered density. Some of a site's depth in a hybrid may be a gain of the film's that r²SCAN lacks. The remaining tests were of single hops in such films. At the full cutoff and with opposite finite differences, 12 hops' r²SCAN prefactors moved by 0.08 of a decade (root mean square; 20%), but the harmonic approximation itself wasn't tested. At the same structures, 31 r²SCAN barriers differed in VASP by 0.05 eV (root mean square; 6%). Against the RPA at the same structures, 36 barriers of defects with H were on average 12% lower in r²SCAN, and 7 to 8% in HSE06 and DD-PBE0, while HISS's scattered by 12%. For 24 of bare vacancies, the root mean square difference was 5% in HSE06 and DD-PBE0, 10% in r²SCAN and 14% in HISS."}, "lab_check": {"sites": "Nothing that this method gives for defects in this film has been checked against measurements. Against six measured amorphous oxides with Sn or Mg, HSE06's gaps were on average 31% too narrow, and HISS's and DD-PBE0's 12 and 15% off (root mean squares). What follows is of the same method in oxides of In, Ga and Zn alone. We found no measured thermodynamic level or formation energy of this defect in an amorphous film, so those and their trends with composition are unchecked. r²SCAN and HSE06 make H a shallow donor in crystalline ZnO, In₂O₃ and β-Ga₂O₃, as H or muonium is observed to be, while DD-PBE0 and HISS put its (+1/−1) level 0.3 eV under β-Ga₂O₃'s conduction edge. In dense amorphous InGaZnO₄ each method makes the lowest H⁺ stabler than the lowest H⁻ up to the conduction edge, in all eight cells, and in HSE06 no neutral atom was stable at any of 58 sites, as measured carriers and muons imply. A hydroxyl beside two trapped electrons, which was searched after that check, is stabler than the cell's lowest H⁺ at the edge in one of them in DD-PBE0 and HISS, and in none in r²SCAN or HSE06. With no bar set, H⁻'s filled level there (at the 50 or so sites where it stood out from the valence band) was on average 27% shallower in HSE06 than a measured state that grows with H but may be OH's, and 3 to 6% deeper in HISS and DD-PBE0. Five of hydrogen's harmonic wavenumbers in crystalline ZnO and In₂O₃ were 5.3% from measured ones in r²SCAN (root mean square, with the stretches' anharmonicity taken out), which just misses our bar of 5%. HSE06's gap of amorphous InGaZnO₄ is 21% under measured ones, and DD-PBE0's and HISS's are 8 to 9% over.", "diffusion": "Nothing that this method gives for defects in this film has been checked against measurements. Against six measured amorphous oxides with Sn or Mg, HSE06's gaps were on average 31% too narrow, and HISS's and DD-PBE0's 12 and 15% off (root mean squares). What follows is of the same method in oxides of In, Ga and Zn alone. For H⁺ in crystalline In₂O₃, HSE06's diffusivity at 450 °C was 6 times the measured one, within our bar of 30 times, but its activation energy was 44% (0.21 eV) too high, which misses our bar of 25%. In amorphous InGaZnO₄, HSE06's diffusivity (a geometric mean of eight cells) was off from four measured ones by a factor of 12 (from the logarithms' root mean square), within the bar of 30, being about 12 times too low at 100 °C and 19 times too high at 400. Its activation energy was 54% (0.44 eV) over the slope through those four, which misses the bar of 25%, and the other methods' were 46 to 68% over. The search was widened after the first comparison, in which HSE06 had a factor of 14 and 61%. The four are from one study, by way of a later paper's figure, of films rich in H whose ratio we took to be 1:1:1, and don't lie on one line: deuterium's slope up to 200 °C is 0.89 eV, and H's from 300 °C is 1.29. In crystalline ZnO, where we set no bar as measured slopes disagree, HSE06's diffusivity at 300 °C was about 85 times two measured ones, which traps may lower. Models of films' anneals and transistors' drift that were built on like calculations have missed their tests against measurements."}, "density_g/cm³": 6.61, "cells": 6, "the level (+1/−1) between a cell's lowest forms, with H⁻ alone at −1, from the conduction edge, in eV": {"cells": 6, "mean": {"r²SCAN": 1.45, "HSE06": 1.33, "DD-PBE0": 1.01, "HISS": 0.97, "HSE06, relaxed": 1.29}, "standard_deviation": {"r²SCAN": 0.11, "HSE06": 0.11, "DD-PBE0": 0.12, "HISS": 0.11, "HSE06, relaxed": 0.12}, "least": {"r²SCAN": 1.31, "HSE06": 1.13, "DD-PBE0": 0.8, "HISS": 0.76, "HSE06, relaxed": 1.07}, "most": {"r²SCAN": 1.63, "HSE06": 1.45, "DD-PBE0": 1.13, "HISS": 1.07, "HSE06, relaxed": 1.41}}, "the level (+1/−1) between a cell's lowest forms, with the lower of H⁻ and a hydroxyl beside two trapped electrons, from the conduction edge, in eV": {"cells": 6, "mean": {"r²SCAN": 1.0, "HSE06": 0.83, "DD-PBE0": 0.52, "HISS": 0.51, "HSE06, relaxed": 0.78}, "standard_deviation": {"r²SCAN": 0.23, "HSE06": 0.24, "DD-PBE0": 0.24, "HISS": 0.26, "HSE06, relaxed": 0.25}, "least": {"r²SCAN": 0.75, "HSE06": 0.52, "DD-PBE0": 0.2, "HISS": 0.18, "HSE06, relaxed": 0.48}, "most": {"r²SCAN": 1.27, "HSE06": 1.14, "DD-PBE0": 0.83, "HISS": 0.86, "HSE06, relaxed": 1.1}, "note": "In 4 of those cells it rests on a trap that is shallow in r²SCAN, and half or more of such forms ionised in a larger cell of an In–Ga–Zn oxide."}, "a cell's lowest formation energy at charge +1, with the Fermi level at the conduction edge, in eV": {"cells": 6, "mean": {"r²SCAN": -1.67, "HSE06": -1.58, "DD-PBE0": -1.27, "HISS": -1.3, "HSE06, relaxed": -1.53}, "standard_deviation": {"r²SCAN": 0.09, "HSE06": 0.08, "DD-PBE0": 0.08, "HISS": 0.08, "HSE06, relaxed": 0.1}, "least": {"r²SCAN": -1.76, "HSE06": -1.69, "DD-PBE0": -1.38, "HISS": -1.41, "HSE06, relaxed": -1.65}, "most": {"r²SCAN": -1.51, "HSE06": -1.48, "DD-PBE0": -1.16, "HISS": -1.2, "HSE06, relaxed": -1.43}}, "a cell's lowest formation energy at charge −1 as H⁻, with the Fermi level at the conduction edge, in eV": {"cells": 6, "mean": {"r²SCAN": 1.23, "HSE06": 1.09, "DD-PBE0": 0.76, "HISS": 0.64, "HSE06, relaxed": 1.05}, "standard_deviation": {"r²SCAN": 0.18, "HSE06": 0.19, "DD-PBE0": 0.19, "HISS": 0.2, "HSE06, relaxed": 0.19}, "least": {"r²SCAN": 0.97, "HSE06": 0.78, "DD-PBE0": 0.44, "HISS": 0.29, "HSE06, relaxed": 0.72}, "most": {"r²SCAN": 1.51, "HSE06": 1.28, "DD-PBE0": 0.95, "HISS": 0.83, "HSE06, relaxed": 1.23}}, "the long-range barrier at charge +1, in eV": {"cells": 6, "mean": {"r²SCAN": 1.38, "HSE06": 1.43, "DD-PBE0": 1.43, "HISS": 1.52, "HSE06, relaxed": 1.42}, "standard_deviation": {"r²SCAN": 0.11, "HSE06": 0.13, "DD-PBE0": 0.13, "HISS": 0.16, "HSE06, relaxed": 0.12}, "least": {"r²SCAN": 1.23, "HSE06": 1.26, "DD-PBE0": 1.27, "HISS": 1.39, "HSE06, relaxed": 1.27}, "most": {"r²SCAN": 1.49, "HSE06": 1.61, "DD-PBE0": 1.62, "HISS": 1.82, "HSE06, relaxed": 1.58}}, "D's activation energy from 100 to 400 °C, in eV": {"cells": 6, "mean": {"r²SCAN": 1.29, "HSE06": 1.35, "DD-PBE0": 1.36, "HISS": 1.43, "HSE06, relaxed": 1.36}, "standard_deviation": {"r²SCAN": 0.11, "HSE06": 0.16, "DD-PBE0": 0.16, "HISS": 0.18, "HSE06, relaxed": 0.16}, "least": {"r²SCAN": 1.13, "HSE06": 1.12, "DD-PBE0": 1.13, "HISS": 1.2, "HSE06, relaxed": 1.14}, "most": {"r²SCAN": 1.42, "HSE06": 1.54, "DD-PBE0": 1.55, "HISS": 1.68, "HSE06, relaxed": 1.54}}, "the formation energy at charge +1 at the top of the lowest way of hops across a cell, with the Fermi level at the conduction edge, in eV": {"cells": 6, "mean": {"r²SCAN": -0.29, "HSE06": -0.15, "DD-PBE0": 0.17, "HISS": 0.21, "HSE06, relaxed": -0.11}, "standard_deviation": {"r²SCAN": 0.05, "HSE06": 0.07, "DD-PBE0": 0.07, "HISS": 0.13, "HSE06, relaxed": 0.05}, "least": {"r²SCAN": -0.38, "HSE06": -0.22, "DD-PBE0": 0.1, "HISS": 0.1, "HSE06, relaxed": -0.16}, "most": {"r²SCAN": -0.23, "HSE06": -0.03, "DD-PBE0": 0.29, "HISS": 0.45, "HSE06, relaxed": -0.02}}, "log10 of D, in cm²/s, at 100 °C": {"cells": 6, "mean": {"r²SCAN": -19.0, "HSE06": -19.5, "DD-PBE0": -19.6, "HISS": -20.7, "HSE06, relaxed": -19.5}, "standard_deviation": {"r²SCAN": 1.1, "HSE06": 1.7, "DD-PBE0": 1.6, "HISS": 2.1, "HSE06, relaxed": 1.6}}, "log10 of D, in cm²/s, at 200 °C": {"cells": 6, "mean": {"r²SCAN": -15.4, "HSE06": -15.7, "DD-PBE0": -15.8, "HISS": -16.6, "HSE06, relaxed": -15.7}, "standard_deviation": {"r²SCAN": 0.8, "HSE06": 1.2, "DD-PBE0": 1.2, "HISS": 1.6, "HSE06, relaxed": 1.1}}, "log10 of D, in cm²/s, at 300 °C": {"cells": 6, "mean": {"r²SCAN": -13.0, "HSE06": -13.2, "DD-PBE0": -13.2, "HISS": -14.0, "HSE06, relaxed": -13.1}, "standard_deviation": {"r²SCAN": 0.6, "HSE06": 0.9, "DD-PBE0": 0.9, "HISS": 1.3, "HSE06, relaxed": 0.9}}, "log10 of D, in cm²/s, at 400 °C": {"cells": 6, "mean": {"r²SCAN": -11.3, "HSE06": -11.4, "DD-PBE0": -11.5, "HISS": -12.1, "HSE06, relaxed": -11.4}, "standard_deviation": {"r²SCAN": 0.4, "HSE06": 0.7, "DD-PBE0": 0.7, "HISS": 1.0, "HSE06, relaxed": 0.6}}, "log10 of D at the edge, in cm²/s, at 100 °C": {"cells": 6, "mean": {"r²SCAN": -19.0, "HSE06": -19.5, "DD-PBE0": -19.6, "HISS": -20.7, "HSE06, relaxed": -19.5}, "standard_deviation": {"r²SCAN": 1.1, "HSE06": 1.7, "DD-PBE0": 1.6, "HISS": 2.1, "HSE06, relaxed": 1.6}}, "log10 of D at the edge, in cm²/s, at 200 °C": {"cells": 6, "mean": {"r²SCAN": -15.4, "HSE06": -15.7, "DD-PBE0": -15.8, "HISS": -16.6, "HSE06, relaxed": -15.7}, "standard_deviation": {"r²SCAN": 0.8, "HSE06": 1.2, "DD-PBE0": 1.2, "HISS": 1.6, "HSE06, relaxed": 1.1}}, "log10 of D at the edge, in cm²/s, at 300 °C": {"cells": 6, "mean": {"r²SCAN": -13.0, "HSE06": -13.2, "DD-PBE0": -13.2, "HISS": -14.0, "HSE06, relaxed": -13.1}, "standard_deviation": {"r²SCAN": 0.6, "HSE06": 0.9, "DD-PBE0": 0.9, "HISS": 1.3, "HSE06, relaxed": 0.9}}, "log10 of D at the edge, in cm²/s, at 400 °C": {"cells": 6, "mean": {"r²SCAN": -11.3, "HSE06": -11.4, "DD-PBE0": -11.5, "HISS": -12.1, "HSE06, relaxed": -11.4}, "standard_deviation": {"r²SCAN": 0.4, "HSE06": 0.7, "DD-PBE0": 0.7, "HISS": 1.0, "HSE06, relaxed": 0.6}}, "r²SCAN's_energy_at_charge_+1,_over_its_cell's_mean,_by_the_metals_about_the_O_eV": {"In3": "-0.32, with a standard deviation of 0.32 over the 61 of 62 such O that have a value", "In2Sn": "-0.24, with a standard deviation of 0.31 over the 75 of 79 such O that have a value", "In2Ga": "-0.19, with a standard deviation of 0.36 over the 54 of 56 such O that have a value", "InGaSn": "0.02, with a standard deviation of 0.36 over the 42 of 43 such O that have a value", "InSn2": "0.03, with a standard deviation of 0.29 over the 30 of 30 such O that have a value", "In4": "0.04, with a standard deviation of 0.43 over the 73 of 74 such O that have a value", "InGa2": "0.07, with a standard deviation of 0.28 over the 15 of 17 such O that have a value", "In2Ga2": "0.08, with a standard deviation of 0.54 over the 11 of 12 such O that have a value", "In3Ga": "0.16, with a standard deviation of 0.38 over the 49 of 50 such O that have a value", "In3Sn": "0.25, with a standard deviation of 0.43 over the 67 of 71 such O that have a value", "In2Sn2": "0.30, with a standard deviation of 0.39 over the 17 of 18 such O that have a value", "In2GaSn": "0.32, with a standard deviation of 0.54 over the 28 of 28 such O that have a value"}}